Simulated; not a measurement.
{"formula": "CaGaF6", "space_group": "Fm-3m", "property": "magnetic ordering temperature, exchange couplings and magnons", "method": {"name": "r²SCAN linear response, with a classical Monte Carlo", "program": "The DFT code and UppASD 6.0.2"}, "notes": ["These values belong to the calculated collinear order, which may well not be the real one, and another order would have others.", "The spins are turned slightly, with all the electrons free to relax, and the energy is mapped on E = −Σ J e·e over pairs of unit vectors, so a positive J favours parallel spins.", "The Curie–Weiss temperature is much rougher than an ordering temperature, and can have the wrong sign where couplings compete.", "A coupling's neighbours are the number of such pairs that an atom of its first site has, on average.", "The remaining notes are on the crystal's structure and ground state.", "r²SCAN can give a metal moments that are too large, or that the real one lacks, and can choose the wrong order."], "caution": "Some of these results are doubtful; see the notes after them.", "values": {"curie_temperature_K": 80, "mean_field_temperature_K": 139, "curie_weiss_temperature_K": 139, "model_keeps_the_order": true, "magnon_bandwidth_meV": 610, "spin_wave_stiffness_meV_Å2": 404, "exchange_stiffness_pJ_per_m": 1.2, "mean_spins_with_what_they_induce_μB": {"F": 0.17}, "chief_couplings": [{"pair": "F–F", "distance_Å": 2.66, "neighbours": 4, "J_meV": 4.7}, {"pair": "F–F", "distance_Å": 3.17, "neighbours": 4, "J_meV": 2.2}, {"pair": "F–F", "distance_Å": 3.76, "neighbours": 1, "J_meV": 9.3}, {"pair": "F–F", "distance_Å": 4.14, "neighbours": 4, "J_meV": 0.7}, {"pair": "F–F", "distance_Å": 5.06, "neighbours": 16, "J_meV": -0.5}, {"pair": "F–F", "distance_Å": 5.83, "neighbours": 8, "J_meV": 0.6}, {"pair": "F–F", "distance_Å": 5.83, "neighbours": 4, "J_meV": 0.2}]}, "structure": {"cell": {"a": 8.245}, "sites": [["Ca", "4a", 0, 0, 0], ["Ga", "4b", 0.5, 0.5, 0.5], ["F", "24e", 0.2722, 0, 0]], "relaxed_in": "r²SCAN", "starting_structure": "a calculated one from the Alexandria database"}, "ground_state": {"method": "r²SCAN", "program": "dft", "energy_above_hull_meV_per_atom": 155, "magnetic_order": "ferromagnetic", "kind_of_order_is_decided_in_this_method": false}, "notes_on_the_results": {"notes": ["No d or f shell in it has a moment of over 0.25 μB, so the model takes the atoms with the largest moments for its spins. Such moments needn't act as rigid spins, so its temperatures may be far off.", "An oxide or a halide without a gap is often a false metal, whose couplings can be far from the real crystal's.", "In this calculation it is a metal.", "All of one atom's couplings add up to: F +35.9 meV. The model fades them out between 12 and 24 Å, and each sum is of the faded ones, though the chief couplings are given whole.", "In the model this order is stable against every small turn, so no spiral, canting or other order lies lower.", "Moments this small change their size as they turn, which the model leaves out, so the temperatures may be wrong by a factor of two or more.", "The magnons are from linear spin-wave theory without anisotropy. The higher magnons would be broadened by the electrons' spin flips. The model holds these small moments at a fixed size, so its magnons may be far off.", "The response is on a k-mesh of 729 points, with a smearing of 0.1 eV.", "A metal's distant couplings converge slowly. In our test on 142 metals of up to 16 atoms, by the force theorem, a k-mesh 1.5 times as fine, with the couplings faded out by 36 Å, changed the mean-field temperature by a median 1%. It changed those stiffnesses and magnon speeds that we would give as values by a median 3%, and one in ten by over 14%, and it reversed the order's stability against small turns in 9 of the metals.", "The remaining notes are on the crystal's structure and ground state.", "The magnetic order is undecided, since the lowest states are too close to rank with confidence.", "The crystal's carriers and moments are those of holes in its anions' p bands. A functional without exact exchange spreads such holes too far, and so can a hybrid on the same symmetric structure. A real crystal would probably trap them, on single anions or in bonds between two, and not be a magnetic metal."]}, "run_times": {"this_property": ["r²SCAN single point (8 atoms, 5×5×5 k-mesh, spin-polarised, light settings): 7 s on 4 vCPUs (AMD EPYC).", "r²SCAN single point with exchange couplings (8 atoms, 9×9×9 k-mesh, spin-polarised): 3.7 min on 4 vCPUs (Intel Xeon).", "UppASD, classical Heisenberg Monte Carlo temperature scan with the model's ground state and spin waves (6 spins and 7,386 couplings per cell, supercells of some thousands of spins): 5.4 min on 2 vCPUs (Intel Xeon).", "Together these used 26 vCPU-minutes."]}}